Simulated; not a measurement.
{"formula": "Dy(HCO2)3", "space_group": "R3m", "property": "band gap under pressure", "method": {"name": "r²SCAN, from cells of slightly less and more volume with the shape and atoms relaxed, at 0 K", "program": "our DFT code", "known_error": "In our tests of r²SCAN on nine mostly stiff crystals without moments, the gap's dE/d ln V was on average 1.0 eV from the measured one and its dE/dP 7 meV per GPa, though a soft crystal's error per GPa can be many times that; none of those tests used our PAW files with 4f in the core."}, "notes": ["With 4f held in the core, the band edges are those of the other electrons, and the real crystal may have a 4f level between them.", "The remaining notes are on the crystal's structure and ground state.", "Dy is calculated as trivalent, with its 4f electrons held in the core, so their moment and levels are left out. Its PAW file is pslibrary's, regenerated with an added f projector that was set by agreement with VASP.", "The gap in r²SCAN is usually too narrow, but the 4f levels that are left out, above all Pr's and Tb's, can really lie inside a wide gap, and make the real one narrower still."], "values": {"gap_slope_with_pressure_meV_per_GPa": -19.5, "gap_slope_with_log_volume_eV": 1.84, "least_direct_gap_slope_with_log_volume_eV": 1.84, "hydrostatic_bulk_modulus_GPa": 94.3}, "structure": {"cell": {"a": 10.342, "c": 3.951}, "sites": [["Dy", "3a", 0, 0, 0], ["H", "9b", 0.1614, 0.8386, 0.4769], ["C", "9b", 0.1796, 0.8204, 0.2125], ["O", "9b", 0.1313, 0.8687, 0.9836], ["O", "9b", 0.2494, 0.7506, 0.1604]], "relaxed_in": "r²SCAN", "starting_structure": "a calculated one from the Open Quantum Materials Database"}, "ground_state": {"method": "r²SCAN", "program": "our DFT code", "energy_above_hull_meV_per_atom": 129, "band_gap_eV": 4.55, "magnetic_order_without_4f_moments": "none"}, "notes_on_the_results": {"notes": ["With 2% less and more volume (steps of 0.02 in ln V), and the shape and atoms relaxed, the pressure changes by +1.99 and −1.79 GPa, which is a bulk modulus of 94.3 GPa. Each 1% of volume changes a by 0.29% and c by 0.42%.", "The r²SCAN gap changes by −38 meV when squeezed and by +36 meV when stretched, so dE/d ln V is 1.84 eV and dE/dP is −19.5 meV per GPa.", "The gap stays direct, so the least direct gap has nearly the same slope."]}, "run_times": {"this_property": ["Our DFT code, r²SCAN relaxation in a fixed cell, 5 runs (13 atoms, 432 k-points): from 10 s (2 steps) to 16 s (5 steps) on 16 vCPUs, summing to 59 s.", "Our DFT code, r²SCAN single point with band energies, 3 runs (13 atoms, 112 k-points, bands at 45 k-points): 8 to 12 s each on 4 vCPUs (AMD EPYC), summing to 31 s.", "Together these used 18 vCPU-minutes."]}}